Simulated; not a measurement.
{"material": "amorphous SiO₂/largely crystalline HfO₂ with an oxide layer of 75% Y and 25% La", "family": "dipole layers between amorphous silica and largely crystalline hafnia", "design": {"dopant": "Y", "codopant": "La", "share": 25}, "added_cations_1e14_per_cm2": {"La": 1.81, "Y": 5.44}, "method": "Learned potentials made this structure. NEP89 quenched the two films, and PET-MAD relaxed them, and then, with every mass set to 25 u, melted the middle of the stack at 5000 K, held it at 3200 K for 4.5 ps, cooled it to 1400 K in 9 ps and then to 100 K, and relaxed it. r²SCAN at 500 eV (PAW, Γ point, dipole correction) then relaxed it for up to 12 steps, towards 0.12 eV/Å. Atoms tagged 0 stayed where the potentials put them, and those tagged 2 moved as one body. The undoped stacks' and crystalline oxides' values were calculated beforehand in the DFT code, with the same PAW files. A threshold shift is the vacuum step of a blank, which is the same stack with a layer of HfO₂, less this stack's.", "check_against_measurements": "This method missed its check: for six elements, differences between mean shifts were 0.32 V off, where 0.25 was allowed and predicting no change gives 0.44. That supports a large change's direction, and not its size. The other quantities are unchecked. Measured with Y alone, in other stacks: −0.14 V for 0.1 nm of its oxide, and −0.22 V for 0.7 nm (Zheng et al., IEEE Transactions on Electron Devices, 2022).", "limits": "There is no silicon channel, gate metal or fixed charge, and the layer was put at the interface by hand. The potentials have no explicit long-range electrostatics. PET-MAD's energies favour large dipoles more than r²SCAN's do, so it probably exaggerates differences between layers. The slab's free faces can set its gap. The melt's height is fixed by an assumed volume for each oxide, which the added thickness mostly repeats.", "note": "This is one small glass. Its step scatters from glass to glass by 0.6 to 1.2 V, depending on the layer, so only the mean of many is a prediction. A state's shares are as the DFT code divides it among the atoms, and another division would give other shares.", "zero_of_the_shifts": "The blank only adds HfO₂ to HfO₂, which should shift nothing, yet its vacuum step lies 0.26 ± 0.05 V from that of the stack with no layer, for an unknown cause. So the zero of these shifts is unsure by about that much, and those from the blank were mostly more negative than the measured ones.", "threshold_shift_of_all_cells_V": {"mean": -0.357, "standard_error": 0.072, "cells": 128, "mean_from_the_stack_with_no_layer": -0.092}, "r2SCAN": {"vacuum_step_hafnia_less_silica_eV": -0.909, "slab_gap_eV": 4.212, "highest_filled_state_shares": {"Si": 0.0, "O": 0.95, "Hf": 0.05, "La": 0.0, "Y": 0.0}, "lowest_empty_state_shares": {"Si": 0.0, "O": 0.4, "Hf": 0.58, "La": 0.0, "Y": 0.01}, "threshold_shift_V": -1.173, "largest_force_left_eV_per_angstrom": 0.111, "dopants": {"La": {"effective_coordination_number": 4.78, "oxygen_bond_angstrom": 2.395, "share_of_its_oxygens_on_Si": 0.5, "share_of_its_oxygens_on_Hf": 0.6}, "Y": {"effective_coordination_number": 5.19, "oxygen_bond_angstrom": 2.273, "share_of_its_oxygens_on_Si": 0.5, "share_of_its_oxygens_on_Hf": 0.69}}, "Si_O_Si_bridges": 40, "oxygens_on_one_Si": 16, "O_O_bonds": 0}, "structure_from_the_learned_potentials": {"cell_angstrom": [10.5, 10.5, 29.0], "elements": "Si Si Si O O Si O Si O O O O O Si O Si O Si O O O Si O O Si O O O O O Si Si Si O Si Si O Si O O O O Si O Si O O O O O Si Si O O O Si Si O O O Si O O Si O O O O O O O O Hf O O O Hf O O O O O O O O O O O Hf Hf O O O O Hf O Hf Hf Hf Hf Hf O O O O Hf O Hf O Hf Hf O O O O Hf O O Hf O Hf Hf Hf O O Hf Hf O Hf Hf O O O O Hf O O O O O O O O O La O O O Y Y O O Y O O O O O Y La O Y O Y", "tags": "10000010011110101010001000001111110011000001101000111111111011110110100012221221221222211111122111212121121212221121112221122111221221211122122111111111111111111111", "positions_angstrom": [[3.509, 6.543, 11.822], [4.351, 6.326, 8.707], [2.448, 8.462, 7.858], [2.838, 4.144, 6.018], [7.627, 9.33, 5.16], [5.653, 1.527, 7.607], [4.997, 0.906, 8.927], [7.677, 0.293, 5.855], [6.146, 0.677, 6.288], [7.269, 6.93, 12.644], [8.185, 8.949, 11.242], [3.961, 6.286, 10.277], [4.264, 7.858, 12.423], [7.079, 5.138, 5.96], [10.336, 10.467, 11.538], [1.261, 4.443, 6.268], [1.87, 3.84, 15.152], [0.442, 7.311, 6.209], [4.179, 9.849, 10.745], [1.574, 8.473, 6.475], [0.241, 3.421, 5.467], [9.214, 2.897, 5.783], [5.77, 6.305, 14.834], [8.537, 1.519, 5.124], [8.112, 7.9, 5.79], [5.745, 7.101, 8.549], [7.882, 7.853, 7.411], [10.353, 6.924, 7.66], [1.252, 4.436, 10.855], [0.858, 2.322, 13.079], [0.143, 7.587, 9.076], [9.232, 9.93, 10.451], [8.276, 7.302, 11.427], [9.868, 3.384, 9.716], [7.291, 6.694, 8.4], [4.309, 4.074, 6.697], [5.993, 9.84, 12.766], [6.967, 10.111, 14.026], [3.362, 9.729, 8.206], [4.557, 2.524, 7.009], [8.149, 4.062, 5.399], [8.451, 0.153, 7.272], [8.473, 1.536, 8.141], [9.712, 8.836, 9.363], [3.636, 0.225, 9.486], [7.405, 5.312, 7.552], [1.584, 8.249, 9.207], [3.285, 7.091, 7.772], [7.002, 2.208, 8.211], [9.685, 7.836, 5.356], [4.492, 9.45, 12.263], [7.17, 6.015, 14.011], [7.923, 6.672, 9.922], [1.898, 6.877, 11.798], [7.104, 4.461, 13.52], [2.781, 0.03, 14.635], [0.704, 3.627, 14.008], [8.961, 0.851, 9.62], [9.345, 1.314, 15.445], [4.376, 4.826, 8.131], [0.657, 5.842, 11.745], [3.787, 5.312, 12.826], [6.729, 1.135, 14.611], [0.392, 4.54, 9.393], [0.984, 4.418, 7.888], [2.392, 1.159, 9.883], [3.476, 10.263, 13.211], [9.368, 2.627, 7.381], [8.788, 1.91, 12.828], [7.318, 6.586, 5.226], [1.026, 5.926, 5.63], [5.529, 4.662, 5.771], [2.578, 2.203, 16.962], [3.684, 6.393, 22.054], [6.171, 1.147, 23.813], [3.684, 9.892, 22.055], [7.896, 2.905, 19.899], [6.214, 6.393, 21.856], [0.966, 6.389, 21.877], [4.552, 4.69, 20.107], [6.17, 4.644, 23.81], [3.372, 1.139, 23.873], [4.831, 1.048, 20.292], [8.611, 8.141, 23.876], [0.926, 4.64, 23.833], [6.171, 8.149, 23.806], [8.941, 2.886, 22.061], [1.182, 10.34, 14.472], [9.094, 9.845, 19.78], [3.298, 5.712, 18.446], [7.474, 4.943, 19.482], [8.72, 2.696, 18.1], [7.461, 7.04, 17.664], [6.213, 9.9, 21.852], [2.223, 6.39, 23.456], [5.029, 8.171, 20.22], [0.354, 6.281, 19.569], [8.001, 2.876, 14.347], [10.058, 1.138, 22.356], [10.013, 1.365, 17.254], [7.464, 9.891, 23.441], [1.828, 4.837, 19.593], [0.968, 9.891, 21.875], [5.071, 6.532, 18.207], [3.183, 1.518, 15.144], [2.223, 2.888, 23.456], [9.914, 4.436, 20.266], [10.056, 4.638, 22.359], [7.551, 8.565, 19.846], [7.464, 6.391, 23.443], [2.223, 9.89, 23.457], [8.94, 9.889, 22.059], [6.027, 9.846, 17.769], [1.902, 7.288, 18.676], [6.216, 2.889, 21.853], [0.876, 3.0, 19.719], [6.893, 3.434, 16.031], [4.336, 1.532, 17.581], [7.464, 2.887, 23.442], [3.371, 8.14, 23.872], [4.802, 4.642, 22.337], [4.41, 2.806, 19.37], [6.526, 6.755, 19.588], [0.968, 2.884, 21.874], [3.686, 2.891, 22.057], [10.028, 0.509, 13.561], [5.915, 9.935, 19.734], [2.528, 2.095, 19.277], [4.801, 8.144, 22.335], [4.803, 1.142, 22.336], [8.551, 9.71, 13.858], [0.927, 8.142, 23.833], [8.61, 4.637, 23.874], [9.43, 9.923, 17.792], [10.057, 8.14, 22.358], [9.728, 6.723, 11.947], [10.11, 1.298, 20.089], [10.099, 5.777, 17.754], [0.927, 1.142, 23.833], [8.613, 1.137, 23.875], [3.626, 3.939, 17.538], [8.941, 6.39, 22.064], [3.37, 4.642, 23.871], [6.67, 9.089, 15.253], [4.24, 4.55, 14.821], [0.134, 6.14, 9.859], [6.298, 2.752, 18.747], [9.813, 3.821, 14.888], [0.663, 5.803, 15.828], [0.652, 2.009, 10.834], [0.7, 5.088, 13.242], [10.137, 8.118, 20.193], [6.307, 1.422, 16.915], [0.175, 7.887, 15.908], [0.729, 2.979, 17.639], [7.594, 0.754, 19.889], [2.869, 6.271, 16.398], [3.249, 9.397, 15.747], [8.035, 4.922, 17.269], [5.049, 7.99, 16.384], [1.369, 0.54, 17.23], [8.55, 8.278, 16.21], [8.36, 6.28, 15.126], [1.574, 8.878, 17.081]]}, "structure_after_r2SCAN": {"cell_angstrom": [10.5, 10.5, 29.0], "elements": "Si Si Si O O Si O Si O O O O O Si O Si O Si O O O Si O O Si O O O O O Si Si Si O Si Si O Si O O O O Si O Si O O O O O Si Si O O O Si Si O O O Si O O Si O O O O O O O O Hf O O O Hf O O O O O O O O O O O Hf Hf O O O O Hf O Hf Hf Hf Hf Hf O O O O Hf O Hf O Hf Hf O O O O Hf O O Hf O Hf Hf Hf O O Hf Hf O Hf Hf O O O O Hf O O O O O O O O O La O O O Y Y O O Y O O O O O Y La O Y O Y", "tags": "10000010011110101010001000001111110011000001101000111111111011110110100012221221221222211111122111212121121212221121112221122111221221211122122111111111111111111111", "positions_angstrom": [[3.422, 6.506, 11.8], [4.351, 6.326, 8.707], [2.448, 8.462, 7.858], [2.838, 4.144, 6.018], [7.627, 9.33, 5.16], [5.653, 1.527, 7.607], [5.004, 0.898, 8.929], [7.677, 0.293, 5.855], [6.146, 0.677, 6.288], [7.112, 6.898, 12.538], [8.097, 8.945, 11.188], [3.925, 6.311, 10.262], [4.137, 7.823, 12.467], [7.079, 5.138, 5.96], [10.256, 10.436, 11.489], [1.261, 4.443, 6.268], [1.464, 3.779, 15.106], [0.442, 7.311, 6.209], [4.101, 9.733, 10.661], [1.574, 8.473, 6.475], [0.241, 3.421, 5.467], [9.214, 2.897, 5.783], [5.515, 6.087, 14.681], [8.537, 1.519, 5.124], [8.112, 7.9, 5.79], [5.745, 7.101, 8.549], [7.882, 7.853, 7.411], [10.353, 6.924, 7.66], [1.226, 4.434, 10.826], [0.505, 2.319, 12.954], [0.127, 7.589, 9.075], [9.157, 9.912, 10.411], [8.191, 7.302, 11.401], [9.838, 3.377, 9.689], [7.291, 6.694, 8.4], [4.309, 4.074, 6.697], [5.865, 9.838, 12.62], [6.722, 10.038, 13.97], [3.362, 9.729, 8.206], [4.557, 2.524, 7.009], [8.149, 4.062, 5.399], [8.451, 0.153, 7.272], [8.473, 1.536, 8.141], [9.68, 8.829, 9.337], [3.633, 0.219, 9.468], [7.405, 5.312, 7.552], [1.566, 8.251, 9.199], [3.285, 7.091, 7.772], [7.002, 2.208, 8.211], [9.685, 7.836, 5.356], [4.36, 9.41, 12.2], [6.914, 5.903, 13.836], [7.916, 6.647, 9.9], [1.82, 6.874, 11.771], [6.896, 4.383, 13.261], [2.528, 0.076, 14.443], [0.374, 3.612, 13.898], [8.937, 0.848, 9.598], [9.099, 1.387, 15.239], [4.376, 4.826, 8.131], [0.569, 5.856, 11.694], [3.658, 5.2, 12.704], [6.46, 1.023, 14.614], [0.373, 4.529, 9.385], [0.984, 4.418, 7.888], [2.403, 1.17, 9.859], [3.341, 10.296, 13.075], [9.368, 2.627, 7.381], [8.366, 1.728, 12.683], [7.318, 6.586, 5.226], [1.026, 5.926, 5.63], [5.529, 4.662, 5.771], [1.992, 2.295, 16.718], [2.914, 6.456, 21.783], [5.401, 1.21, 23.542], [2.914, 9.955, 21.785], [7.33, 2.977, 19.608], [5.443, 6.456, 21.586], [0.196, 6.452, 21.607], [3.877, 4.816, 19.894], [5.4, 4.707, 23.54], [2.602, 1.202, 23.603], [4.116, 1.12, 20.007], [7.841, 8.204, 23.606], [0.156, 4.702, 23.563], [5.401, 8.212, 23.536], [8.17, 2.949, 21.791], [0.95, 10.316, 14.21], [8.308, 9.897, 19.524], [2.627, 5.855, 18.284], [6.862, 5.031, 19.263], [8.023, 2.7, 17.731], [6.811, 7.064, 17.436], [5.443, 9.963, 21.582], [1.453, 6.453, 23.186], [4.238, 8.191, 19.949], [-0.348, 6.378, 19.337], [7.683, 2.772, 14.167], [9.288, 1.201, 22.086], [9.484, 1.351, 17.121], [6.694, 9.954, 23.17], [1.135, 4.926, 19.391], [0.198, 9.954, 21.605], [4.45, 6.53, 17.949], [2.83, 1.595, 14.914], [1.452, 2.951, 23.186], [9.202, 4.444, 19.983], [9.285, 4.7, 22.088], [6.774, 8.628, 19.606], [6.694, 6.454, 23.173], [1.452, 9.953, 23.187], [8.17, 9.952, 21.789], [5.201, 9.853, 17.506], [1.209, 7.408, 18.615], [5.445, 2.952, 21.583], [0.278, 3.098, 19.487], [6.258, 3.413, 15.682], [3.822, 1.782, 17.303], [6.693, 2.95, 23.172], [2.601, 8.203, 23.602], [4.032, 4.705, 22.067], [3.801, 2.928, 19.111], [5.832, 6.774, 19.363], [0.198, 2.947, 21.604], [2.916, 2.954, 21.787], [9.736, 0.449, 13.463], [5.113, 9.953, 19.455], [1.911, 2.182, 19.014], [4.031, 8.207, 22.064], [4.033, 1.205, 22.066], [8.31, 9.628, 13.893], [0.157, 8.204, 23.563], [7.84, 4.7, 23.604], [8.678, 9.981, 17.555], [9.286, 8.203, 22.088], [9.652, 6.771, 11.922], [9.334, 1.408, 19.784], [9.436, 5.893, 17.505], [0.157, 1.205, 23.563], [7.843, 1.2, 23.605], [2.926, 4.093, 17.375], [8.171, 6.453, 21.794], [2.6, 4.705, 23.601], [6.305, 8.947, 15.083], [4.113, 4.164, 14.594], [0.09, 6.134, 9.855], [5.687, 2.977, 18.517], [9.423, 3.838, 14.623], [0.091, 5.866, 15.61], [0.612, 1.95, 10.764], [0.525, 5.083, 13.167], [9.337, 8.17, 19.94], [5.862, 1.44, 16.878], [-0.272, 7.966, 15.704], [0.09, 3.025, 17.436], [6.811, 0.812, 19.47], [2.176, 6.604, 16.355], [2.932, 9.468, 15.574], [7.369, 4.973, 17.029], [4.576, 7.87, 16.073], [0.846, 0.559, 16.985], [8.127, 8.217, 16.099], [8.068, 6.179, 14.989], [1.23, 8.834, 16.831]]}, "run_times": ["melt and quench of 2 cells with the learned potential PET-MAD, 64 runs (164 atoms): 2,254 to 5,238 s each on 4 vCPUs (AMD EPYC, Intel Xeon).", "r²SCAN relaxation, 128 runs (164 atoms): 128 to 759 s each on 16 vCPUs (AMD EPYC, Intel Xeon).", "HSE06 single point, 4 runs (164 atoms): 476 to 512 s each on 16 vCPUs (AMD EPYC)."]}